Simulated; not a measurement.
{"formula": "TlPbMnBr5", "space_group": "C2/c", "property": "magnetic ground state among collinear orders", "method": {"name": "r²SCAN+U+rVV10 (U = 1.7 eV on Mn)", "program": "dft", "known_error": "On oxides and halides with a U in our tests, it told rightly whether a magnet has a net moment or is an antiferromagnet in 158 of 184, missed measured ordered moments by 0.3 μB on average, and gave an order to 10 of 11 that really have none. Its competing phases and elements may have used any of our builds. Put on one zero, their energies agreed within 0.13 meV per atom in nine of ten, but about one magnetic run in fifty ended in another state."}, "notes": ["The moments are spins alone, and a site's is that within a sphere whose radius is about 0.4 of its atom's shortest bond.", "The values with spin–orbit coupling rest on a further run, with no atom moved and the spins started along c. All the others leave it out.", "In our tests on five chlorides and bromides, the gap in r²SCAN with a U was up to 1.5 eV too narrow.", "With spin–orbit coupling a gap in r²SCAN+U+rVV10 is usually too narrow, so it needn't be nearer the real one than the gap without."], "caution": "Some of these results are doubtful; see the notes after them.", "structure": {"cell": {"a": 9.384, "b": 12.822, "c": 10.199, "beta": 112.67}, "sites": [["Tl", "4e", 0, 0.3587, 0.25], ["Pb", "4a", 0, 0, 0], ["Mn", "4e", 0, 0.6811, 0.25], ["Br", "4e", 0, 0.1105, 0.25], ["Br", "8f", 0.1358, 0.2097, 0.63], ["Br", "8f", 0.1718, 0.4297, 0.956]], "relaxed_in": "r²SCAN+U+rVV10 (U = 1.7 eV on Mn)", "starting_structure": "a calculated one from the Alexandria database"}, "values": {"magnetic_order": "antiferromagnetic", "kind_of_order_is_decided_in_this_method": true, "net_moment_μB_per_formula_unit": 0.0, "site_moments_μB": {"Mn": [4.43, -4.43]}, "with_spin_orbit": {"sizes_of_spin_moments_μB": {"Mn": 4.42}}, "without_it_on_the_same_k_points": {"sizes_of_spin_moments_μB": {"Mn": 4.43}}, "list_of_orders": [{"order": "the ground state's order (spins opposed in all of the Mn–Mn pairs at 5.72 Å and all at 6.90 Å)", "energy_meV_per_magnetic_atom": -1.1}, {"order": "spins opposed in half of the Mn–Mn pairs at 5.72 Å and none at 6.90 Å", "energy_meV_per_magnetic_atom": -1.1}, {"order": "spins opposed in none of the Mn–Mn pairs at 5.72 Å and all at 6.90 Å", "energy_meV_per_magnetic_atom": -0.9}, {"order": "spins opposed in all of the Mn–Mn pairs at 5.72 Å and half at 6.90 Å", "energy_meV_per_magnetic_atom": -0.7}, {"order": "parallel spins", "energy_meV_per_magnetic_atom": 0}]}, "ground_state": {"method": "r²SCAN+U+rVV10", "program": "dft", "energy_above_hull_meV_per_atom": 86}, "notes_on_the_results": {"notes": ["By their coarse meshes of k-points, the list's energies can be several meV off.", "Spins are opposed in all of the Mn–Mn pairs at 5.72 Å and in all at 6.90 Å. The spins form alternating (001) layers, 4.7 Å apart.", "This is the lowest state found from nine collinear starts. The list's distances and energies, per Mn, are from rougher runs with fewer k-points, on the structure relaxed from parallel spins. With the full k-points, and relaxed only where that promised a gain, this state lies 1.1 meV per Mn below parallel spins. Relaxing this order promised next to no gain, so its structure is the one to which the parallel start relaxed. The list leaves out further states, from −0.7 up."]}}